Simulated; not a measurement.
{"formula": "BaLaAgSe2S", "space_group": "Cmcm", "property": "point defect", "of": {"defect": "Y on Ba's site"}, "method": {"name": "r²SCAN+rVV10 supercell at one k-point, searched from several starting structures in PBEsol, corrected for its size, and set against HSE06's band edges", "program": "VASP 6.6.1, with our DFT code for the band edges and the permittivity, and pydefect 0.10.1 for the correction"}, "notes": ["Charges from +1 to −1 were calculated, in a supercell of 48 atoms whose images lie 9.6 Å apart. There, at one mean-value k-point, away from Γ, VASP relaxed 13 defect structures with PBEsol, and then, with r²SCAN+rVV10, the best at each charge that the defect held. A relaxation stops, often at its first step in the second functional, once it is predicted to gain under 4 meV more in the first or 8 meV in the second, and that gain is counted. One that runs out of steps may have up to 50 meV left. The size correction (after Kumagai and Oba) uses a static permittivity of 12.4 to 15.5 by axis.", "The remaining notes are on the crystal's structure and ground state.", "r²SCAN+rVV10 puts Cu's and Ag's filled d levels too high, so such a compound's gap is typically 0.6 to 1.1 eV too narrow, and can close."], "caution": "Some of these results are doubtful; see the notes after them.", "values": {"host_band_gap_eV": 2.31, "stable_charges": [1, 0], "further_charges_may_be_stable": true, "transition_levels": [{"charges": "+1/0", "above_valence_band_eV": null, "below_conduction_band_eV": null}], "formation_energy_with_fermi_level_at_valence_band_top_eV": {"+1": 0.42, "0": null}, "formation_energy_with_fermi_level_in_mid_gap_eV": 1.57, "growth_for_these_energies": {"favours_the_defect": "most", "chemical_potentials_from_elements_at_0_K_eV": {"Y": -5.11, "Ba": -4.56}, "in_equilibrium_with": ["elemental Ag", "solid BaLaAgSe₃ (structure by analogy)", "solid LaYS₃ from the Materials Project"]}}, "structure": {"cell": {"a": 4.343, "b": 14.02, "c": 10.804}, "sites": [["Ag", "4c", 0, 0.4732, 0.25], ["Ba", "4c", 0, 0.7399, 0.25], ["La", "4a", 0, 0, 0], ["Se", "8f", 0, 0.3567, 0.0588], ["S", "4c", 0, 0.0755, 0.25]], "relaxed_in": "r²SCAN+rVV10", "starting_structure": "a calculated one from the Open Quantum Materials Database"}, "ground_state": {"method": "r²SCAN+rVV10", "program": "our DFT code", "energy_above_hull_meV_per_atom": 0, "magnetic_order": "none"}, "notes_on_the_results": {"notes": ["Aligned by the mean electrostatic potential, HSE06's valence-band top lies 0.33 eV below r²SCAN+rVV10's, and its conduction-band bottom 0.12 eV above r²SCAN+rVV10's, whose gap is 1.86 eV with the supercell's settings. Unless it is said below, a deep level stays put while those edges move, so its depth changes by that edge's shift.", "The level (+1/0) isn't settled: at a charge of 0, the search for a trapped electron found only one that has at most a quarter of its orbital on any one atom, and whose depth this method can't give. It isn't known whether the defect can turn negative.", "At a charge of +1, it has 2 S at 2.82 Å, 3 Se at 2.82 to 3.03 Å and 1 Ag at 3.51 Å, where Ba had 2 S at 3.17 Å, 6 Se at 3.41 to 3.60 Å and 1 Ag at 3.74 Å (of which 3 Se are now 4.00 to 4.22 Å away), and lies 0.8 Å off the site.", "Much of the conduction-band bottom lies on La, whose 4f levels r²SCAN+rVV10 misplaces, so the defect's levels are less sure than usual. At a charge of −1 the extra electrons spread widely from each of the search's usual starting structures that settled in PBEsol, whose conduction band lies too low. So four distorted starting structures were relaxed again at a k-point where that band lies 0.50 eV higher. None gave a settled structure with those electrons localised in the gap. A DX centre isn't ruled out.", "These further numbers aren't settled. A state at a charge of 0 isn't counted, since a carrier might trap itself more deeply. If it is counted, then by r²SCAN+rVV10's own states, at +1, 0 and −1, (+1/0) lies 0.09 eV inside the conduction band. A carrier in a wide orbital is counted from its band edge there, and moves with it from r²SCAN to HSE06. The energy of an electron in a wide orbital depends on the cell. At its one k-point, the perfect crystal's lowest empty level lies 0.31 eV above the conduction-band bottom. At a charge of 0 the search for a trapped electron found one that is bound by 0.11 eV, but only 24% of it lies on its leading atom. The distortion that traps the electron costs 0.71 eV, so that its light would peak at 1.49 eV.", "These numbers aren't settled, and are only for information. With the Fermi level at the valence-band top, the formation energy came out at 2.68 eV or less at a charge of 0. A bound isn't a run's energy, but that of the next charge with a weakly bound carrier added.", "With the Fermi level at the valence-band top, the formation energy is 5.43 eV at a charge of −1. By these runs that charge is never stable, and in a larger cell the defect may not keep it.", "Only the nearest neighbours are listed, so longer bonds may be left out. Where Y has a partly filled d shell, its levels are less sure, since r²SCAN misplaces such a shell."], "on_the_method": {"known_error": "Twenty donors' levels were 0.15 eV from measured ones on average, but the seven deeper than 0.1 eV were 0.4 off and the worst 1.4; formation energies were 0.5 eV off for Schottky and Frenkel pairs, nearly all in halides, and a like calculation of neutral oxygen vacancies was 0.8 eV off."}}, "run_times": {"this_property": ["Our DFT code, r²SCAN single point, 2 runs (12 atoms): 12 s (48 k-points) and 18 s (144 k-points) on 4 vCPUs (AMD EPYC).", "Our DFT code, r²SCAN single point with band energies (12 atoms, 48 k-points, bands at 52 k-points): 10 s on 16 vCPUs (AMD EPYC).", "Our DFT code, r²SCAN single point with band energies, 2 runs (12 atoms, 48 k-points): 13 s (bands at 16 k-points) and 14 s (bands at 8 k-points) on 4 vCPUs (AMD EPYC).", "Our DFT code, HSE06 single point with band energies (12 atoms, 48 k-points, bands at 2 k-points): 4.6 min on 16 vCPUs (Intel Xeon).", "Our DFT code, r²SCAN single point with band energies (12 atoms, 81 k-points, bands at 4 k-points): 21 s on 4 vCPUs (Intel Xeon).", "Our DFT code, r²SCAN DFPT Γ-point phonons, permittivity and Born charges with their ground state (12 atoms, 48 k-points, further k-points of its own for the field's response): 55 s on 16 vCPUs (AMD EPYC).", "pydefect, finite-size charge corrections, 19 runs: 2 to 3 s each on 4 vCPUs (AMD EPYC), summing to 41 s.", "Its runs, timed or not, include those on the perfect crystal, and any on an element, but not those behind its hull of competing phases."]}}